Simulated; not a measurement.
{"formula": "Mn2SiO4", "space_group": "Pnma", "property": "band gap", "method": {"name": "HSE06, without phonons or spin–orbit coupling", "program": "dft", "known_error": "In our tests on eight chalcogenides of divalent manganese, HSE06 missed the measured gap by 0.3 eV on average, and was about 1 eV too narrow in the one oxide."}, "notes": ["Excitations within a partly filled d shell can absorb light far below this gap.", "Coordinates of k are in the reciprocal axes of the conventional cell.", "The remaining notes are on the crystal's structure and ground state.", "r²SCAN+U can choose the wrong magnetic order, or give one to a crystal that really has none."], "structure": {"cell": {"a": 10.586, "b": 6.273, "c": 4.903}, "sites": [["Mn", "4a", 0, 0, 0], ["Mn", "4c", 0.219, 0.25, 0.486], ["Si", "4c", 0.4034, 0.25, 0.9269], ["O", "4c", 0.0467, 0.25, 0.7105], ["O", "4c", 0.4063, 0.25, 0.2575], ["O", "8d", 0.164, 0.5415, 0.2867]], "relaxed_in": "r²SCAN+U (U = 1.7 eV on Mn)", "starting_structure": "a measured one from the Crystallography Open Database"}, "values": {"band_gap_eV": 3.79, "gap_type": "direct", "valence_top_at": "Γ", "conduction_bottom_at": "Γ", "least_direct_gap_eV": 3.79, "sizes_of_the_largest_moments_within_atomic_spheres_μB": {"Mn": 4.27}}, "measured": ["Measured: ordered moment 5 μB (orthorhombic, for Mn, 4.2 K).", "Measured: ordered moment 2.56 μB (tephroite, single crystal, for Mn, 20 K, M1 site, antiferromagnetic component, in applied magnetic field, polarized neutron diffraction)."], "ground_state": {"method": "r²SCAN+U", "program": "dft", "energy_above_hull_meV_per_atom": 0, "band_gap_eV": 2.8, "magnetic_order": "antiferromagnetic"}, "notes_on_the_results": {"notes": ["The valence bands are as high at the zone-boundary point k = (0.5, 0, 0), to within 0.01 eV."]}, "run_times": {"this_property": ["HSE06 single point with band energies (28 atoms, 30 k-points, bands at 2 k-points, spin-polarised): 89 s on 16 vCPUs (Intel Xeon)."]}}